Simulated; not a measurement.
{"formula": "Sr2CuGe3", "space_group": "Fmmm", "property": "electric field gradients and quadrupole couplings", "method": {"name": "r²SCAN", "program": "dft", "known_error": "In our tests on 74 crystals, 83 quadrupole couplings of various elements lay typically 10% from the measured ones, and within 25% four times in five, though small ones can be far off."}, "notes": ["The gradients are for atoms at rest. Vzz is the tensor's principal value of largest size. A coupling is the size of eQVzz/h, for the isotope's tabulated quadrupole moment Q (Stone, IAEA, INDC(NDS)-0833, 2021). A site's number counts its element's sites in the structure's order."], "caution": "Some of these results are doubtful; see the notes after them.", "values": {"sites": {"Sr1": {"Vzz_1e21_V_per_m2": -0.38, "asymmetry": 0.36, "isotope": "87Sr", "quadrupole_coupling_size_MHz": 2.78, "highest_NQR_line_MHz": 0.459}, "Sr2": {"Vzz_1e21_V_per_m2": 0.33, "asymmetry": 0.25, "isotope": "87Sr", "quadrupole_coupling_size_MHz": 2.44, "highest_NQR_line_MHz": 0.404}, "Cu": {"Vzz_1e21_V_per_m2": 4.5, "asymmetry": 0.03, "Vzz_axis": "along b", "isotope": "63Cu", "quadrupole_coupling_size_MHz": 23.9, "highest_NQR_line_MHz": 12.0}, "Ge1": {"Vzz_1e21_V_per_m2": 7.77, "asymmetry": 0.41, "isotope": "73Ge", "quadrupole_coupling_size_MHz": 36.8, "highest_NQR_line_MHz": 6.05}, "Ge2": {"Vzz_1e21_V_per_m2": 6.8, "asymmetry": 0.01, "isotope": "73Ge", "quadrupole_coupling_size_MHz": 32.2, "highest_NQR_line_MHz": 5.37}}}, "structure": {"cell": {"a": 8.431, "b": 9.311, "c": 14.602}, "sites": [["Sr", "8f", 0.25, 0.25, 0.25], ["Sr", "8h", 0, 0.2432, 0], ["Cu", "8i", 0, 0, 0.3334], ["Ge", "8i", 0, 0, 0.1705], ["Ge", "16n", 0.2427, 0, 0.4151]], "relaxed_in": "r²SCAN", "starting_structure": "a calculated one, made by putting other elements into a structure from the Materials Project or the Crystallography Open Database and relaxing it with the learned potential PET-OMat"}, "ground_state": {"method": "r²SCAN", "program": "dft", "energy_above_hull_meV_per_atom": 0, "magnetic_order": "none"}, "notes_on_the_results": {"notes": ["By Löwdin's projections, Cu's d orbitals hold 9.73 electrons, and dxy + dx²−y² − (dxz + dyz)/2 − dz² is −0.05, with z along the axis of Vzz. These counts move charge from anions to cations, so they compare only between sites with like neighbours, and to about 0.03 electron. A positive imbalance makes Vzz more positive, but uneven p orbitals, which aren't counted, often outweigh it.", "At Sr1, Sr2, Ge1 and Ge2, a coarser mesh of k-points may change the gradient by up to a quarter, or by 0.04 × 10²¹ V/m² where it is small."]}, "run_times": {"this_property": ["r²SCAN single point with electric field gradients, 2 runs (12 atoms): 12 s (360 k-points) and 18 s (720 k-points) on 16 vCPUs (AMD EPYC).", "r²SCAN single point (12 atoms, 360 k-points): 16 s on 16 vCPUs (AMD EPYC).", "Together these used 12 vCPU-minutes."]}}